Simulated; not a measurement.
{"formula": "FeGaIrO6", "space_group": "P-31c", "property": "lattice thermal conductivity", "of": {"temperature_K": 600}, "method": {"name": "the phonons' Boltzmann equation with three-phonon, four-phonon and isotope scattering but none by spins, and wave-like tunnelling between branches, on forces from r²SCAN+U", "program": "The DFT code, phono3py 4.13 and FourPhonon 1.3, with our own scripts for the force constants", "known_error": "In our test of r²SCAN near 300 K on 44 crystals that are bonded in three dimensions, it lay typically 13% above single crystals' measured values and 50% above polycrystals', and one in ten was off by a factor of 2. None of those was a metal or a magnet, or held hydrogen."}, "notes": ["The crystal is taken as perfectly ordered, and any mixing of its elements on one kind of site, as in a solid solution, would usually lower the conductivity, and greatly if their masses differ widely.", "The conductivity is a mean over directions, for the perfect lattice as it is at 0 K, whether or not that survives to this temperature.", "The force constants were fitted to the forces in 40 randomly displaced supercells, without the long-range forces of Born charges, for which the crystal's gap in r²SCAN+U is too narrow.", "The strongest bonds set the cubic forces' share, which says little of a loosely held atom.", "The carriers' medians are weighted by the heat that each mode carries, and that of the free path needn't be the product of the other two. These medians follow whichever modes still carry the heat, so more scattering can raise them.", "Branches are counted from the lowest at each wavevector.", "The phonons' mesh has 405 wavevectors, and a listed mode's share of the heat is that of all its equivalent wavevectors together. The modes nearest Γ also stand for the longer waves that the mesh misses, so their shares, and those of the lowest frequencies, depend on the mesh.", "Tunnelling between branches is in the conductivity, and is left out of the shares of the heat and of the medians.", "The heat capacity and the diffusivity too are the vibrations' alone.", "Wavevectors q are in the reciprocal axes of the conventional cell.", "The values leave out spin–orbit coupling.", "The remaining notes are on the crystal's structure and ground state.", "A non-collinear magnetic order, of which none was calculated, may be lower.", "The ground state's band edges weren't searched for again with spin–orbit coupling, so its gap with that may be too wide. The ground state's two gaps alone don't show whether spin–orbit coupling has inverted the bands.", "With spin–orbit coupling a gap in r²SCAN+U is usually too narrow, unless the bands are inverted, so it needn't be nearer the real one than the gap without.", "The magnetic orders were compared without spin–orbit coupling, which is strong on Ir, and can change which is lowest.", "r²SCAN+U can choose the wrong magnetic order, or give one to a crystal that really has none."], "caution": "The crystal's structure or ground state is in some doubt; see the notes after the results.", "values": {"conductivity_W_per_m_K": 3.0, "conductivity_by_axis_W_per_m_K": {"a": 3.2, "b": 3.2, "c": 2.8}, "isotopically_pure_conductivity_W_per_m_K": 3.1, "conductivity_in_100_nm_grains_W_per_m_K": 2.5, "conductivity_by_axis_within_one_100_nm_grain_W_per_m_K": {"a": 2.6, "b": 2.6, "c": 2.2}, "frequency_below_which_heat_is_carried_in_100_nm_grains_cm-1": {"50%": 79, "90%": 254}, "percent_of_heat_by_the_lowest_three_branches_in_100_nm_grains": 64, "lattice_thermal_diffusivity_mm2_per_s": 0.83, "isochoric_heat_capacity_MJ_per_m3_K": 3.68, "heat_carriers": {"median_free_path_nm": 14, "median_speed_km_per_s": 3.1, "median_lifetime_ps": 3.9, "percent_of_heat_capacity_that_carries_half_the_heat": 0.6}, "frequency_below_which_heat_is_carried_cm-1": {"50%": 69, "90%": 208}, "percent_of_heat_by_frequency_cm-1": {"0 to 50": 23, "50 to 100": 50, "100 to 150": 14, "150 to 200": 3, "200 to 250": 2, "250 to 300": 2, "300 to 350": 2, "over 350": 4}, "percent_of_heat_by_branch": {"1": 25, "2": 21, "3": 25, "4": 4, "5": 6, "6": 1, "7 to 54": 19}, "modes_that_carry_the_most_heat": [{"branch": 3, "at": "q = (1/9, 0, 0)", "equivalent_wavevectors": 6, "frequency_cm-1": 58, "speed_km_per_s": 6.5, "lifetime_ps": 10, "percent_of_heat": 10.3}, {"branch": 1, "at": "q = (1/9, 0, 1/5)", "equivalent_wavevectors": 12, "frequency_cm-1": 36, "speed_km_per_s": 3.1, "lifetime_ps": 19, "percent_of_heat": 7.1}, {"branch": 3, "at": "q = (0, 0, 1/5)", "equivalent_wavevectors": 2, "frequency_cm-1": 42, "speed_km_per_s": 5.3, "lifetime_ps": 24, "percent_of_heat": 5.1}, {"branch": 3, "at": "q = (1/9, 0, 1/5)", "equivalent_wavevectors": 12, "frequency_cm-1": 72, "speed_km_per_s": 5.9, "lifetime_ps": 3.4, "percent_of_heat": 4.6}, {"branch": 2, "at": "q = (1/9, 0, 0)", "equivalent_wavevectors": 6, "frequency_cm-1": 31, "speed_km_per_s": 3.6, "lifetime_ps": 15, "percent_of_heat": 4.4}, {"branch": 2, "at": "q = (1/9, 0, 1/5)", "equivalent_wavevectors": 12, "frequency_cm-1": 41, "speed_km_per_s": 3.5, "lifetime_ps": 6.4, "percent_of_heat": 3.0}, {"branch": 1, "at": "q = (1/9, 1/9, 0)", "equivalent_wavevectors": 6, "frequency_cm-1": 52, "speed_km_per_s": 3.3, "lifetime_ps": 9.8, "percent_of_heat": 1.9}, {"branch": 1, "at": "q = (1/9, 0, 0)", "equivalent_wavevectors": 6, "frequency_cm-1": 29, "speed_km_per_s": 3.4, "lifetime_ps": 6.9, "percent_of_heat": 1.8}], "heat_capacity_weighted_anharmonic_linewidth_percent_of_frequency": 4.0, "cubic_forces_at_classical_thermal_displacements_percent_of_harmonic": 20, "four_phonon_percent_of_heat_carrying_phonons_scattering": 8, "tunnelling_percent_of_conductivity": 15}, "structure": {"cell": {"a": 4.989, "c": 8.651}, "sites": [["Fe", "2b", 0, 0, 0], ["Ga", "2c", "1/3", "2/3", 0.25], ["Ir", "2d", "2/3", "1/3", 0.25], ["O", "12i", 0.0059, 0.3459, 0.6292]], "relaxed_in": "r²SCAN+U (U = 2.5 eV on Fe)", "starting_structure": "a calculated one from the Alexandria database"}, "ground_state": {"method": "r²SCAN+U", "program": "dft", "energy_above_hull_meV_per_atom": 88, "magnetic_order": "antiferromagnetic"}, "notes_on_the_results": {"notes": ["The forces are those of the antiferromagnetic state that was calculated, at 0 K. Its spins or orbitals then have less symmetry than the crystal, so the fit averages the force constants over their domains, and misses the harmonic forces by 3.1%. Heat that the spins carry is left out, and so is their scattering of phonons. That scattering would lower the lattice's part, above all where the spins are disordered. In our test at 300 K, MnF₂, MnO and MnTe, and NiO and Fe₂O₃ with a U, came out at 0.7 to 1.4 times their measured conductivities, but Cr₂O₃ at 3.4 times.", "The conductivity would be 8% higher without four-phonon scattering, and 1% higher in the relaxation-time approximation.", "Our own correction for the longest sound waves, which phono3py's mesh samples poorly, gives 14% of the conductivity.", "The grains' walls are taken to scatter every phonon. The conductivity in grains includes 0.45 W/(m K) of tunnelling, which was calculated again with the walls' scattering added to the modes' widths. The values by axis within one grain include tunnelling.", "Tunnelling isn't calculated again for the mean values without four-phonon scattering and with one isotope of each element, but is held at 0.45 W/(m K).", "By the fitted force constants, the lowest optical mode at Γ is 103 cm⁻¹, moving the atoms mostly perpendicular to c, with 56% of its kinetic energy on Ir, 24% on Ga and 20% on O; and the lowest mode of the waves that double the cell, at A, is 66 cm⁻¹, moving the atoms mostly perpendicular to c, with 49% of its kinetic energy on Ir, 21% on O, 18% on Ga and 11% on Fe. A mode can be low because its atoms are heavy, so these shares needn't show which atom is held most loosely.", "A separate calculation of its harmonic spectrum, by frozen waves, found no imaginary mode at its own wavevectors.", "The remaining notes are on the crystal's structure and ground state.", "In its magnetic order, a distortion strains the crystal by up to 0.3% and shifts atoms by up to 0.02 Å, which is averaged out in the structure that is given.", "The crystal has moments on Ir, which has no U, and in our tests on such compounds so narrow a gap in r²SCAN+U was typically a seventh of HSE06's."]}, "run_times": {"this_property": ["Drawing of randomly displaced supercells: 4 s on 4 vCPUs (AMD EPYC).", "r²SCAN+U single point, 44 runs (spin-polarised): from 92 s (108 atoms, 18 k-points) to 12 min (180 atoms, 32 k-points) on 16 vCPUs, summing to 3.0 h.", "phono3py and FourPhonon, phonon Boltzmann transport with three-phonon scattering and randomly sampled four-phonon processes, after a fit of force constants to given forces (18 atoms, 405 three-phonon q-points): 4.3 min on 16 vCPUs (AMD EPYC).", "Together these used 49 vCPU-hours."]}}